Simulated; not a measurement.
{"formula": "TaS2", "space_group": "C2/m", "property": "optical response and colour of a metal", "method": {"name": "r²SCAN+rVV10", "program": "dft", "known_error": "In our tests on 21 metals, its reflectance near 633 nm missed the measured one by 4 percentage points in the median, but by 19 to 28 in copper, TiN and AuAl₂, and in an earlier test by 38 in VN."}, "notes": ["The spectrum is that of independent particles, without local fields or spin–orbit coupling. The free electrons' damping isn't calculated, but taken as 0.1 eV. The transitions between bands are smeared by 0.1 eV, and their lifetimes, which would smooth peaks and dips, are left out.", "A reflectance is a flat surface's at normal incidence, and the colour is that of its mirror reflection in daylight. They and ε are means over polarisations. The film is free-standing and has that mean ε, and the sunlight is AM1.5G. The sphere is far smaller than the wavelength, and a value for a range is a mean over photon energy.", "Local fields would change ε most for light polarised perpendicular to its layers.", "The lowest plasmon is taken as the first energy at which ε₁ rises through zero with an ε₂ under 2, or under 5 if that zero is sharp. The strongest peak of energy loss can lie far higher. Over 8 eV ε₁ often grazes zero, so the plasmon can be many eV wide, and another zero could have counted. Its energy hasn't been tested against measurement."], "structure": {"cell": {"a": 13.206, "b": 3.366, "c": 8.37, "beta": 109.38}, "sites": [["Ta", "2a", 0, 0, 0], ["Ta", "4i", 0.3421, 0, 0.684], ["S", "4i", 0.022, 0, 0.3076], ["S", "4i", 0.3023, 0, 0.3653], ["S", "4i", 0.3583, 0, 0.9789]], "relaxed_in": "r²SCAN+rVV10", "starting_structure": "a calculated one from the Alexandria database"}, "values": {"unscreened_plasma_energy_of_free_electrons_eV": 3.17, "least_unscreened_plasma_energy_over_polarisations_eV": 1.21, "polarisation_of_plasmon_and_onset": "in the direction in which the crystal conducts best", "lowest_plasmon_eV": 21.65, "interband_onset_eV": null, "reflectance_percent": {"450 nm": 29, "550 nm": 46, "633 nm": 48, "650 nm": 48}, "permittivity_at_633_nm": {"ε1": -3.0, "ε2": 11}, "interband_ε2": {"0.5 eV": 8.2, "0.75 eV": 2.8, "1 eV": 12, "1.25 eV": 22, "1.5 eV": 18, "2 eV": 10, "3 eV": 3.2, "5 eV": 7.0}, "plasmonic_quality_−ε1/ε2_at_633_nm": 0.26, "colour_CIELAB": {"L*": 73, "a*": -4, "b*": 18, "C*": 19}, "sunlight_absorbed_by_an_opaque_piece_percent": 55, "daylight_through_a_10_nm_film_percent": 51, "width_of_hyperbolic_range_eV": 0.43, "absorption_of_a_small_sphere_in_water_um2_per_um3": {"400 to 700 nm": 25, "700 to 1350 nm": 5.7}, "mean_interband_ε2_from_800_to_2500_nm": 13}, "measured": ["Measured on TaS2 (P63/mmc): plasma energy 2.98 eV (roughly, in the basal plane, from the integrated optical conductivity, on a single crystal).", "Measured on TaS2 (P63/mmc): plasma energy 2.98 eV (single crystal, in the basal plane, in-plane reflectivity)."], "ground_state": {"method": "r²SCAN+rVV10", "program": "dft", "energy_above_hull_meV_per_atom": 20, "magnetic_order": "none"}, "notes_on_the_results": {"notes": ["The free electrons' plasma energy is 3.17 eV (4.6 along b, 2.7 at 49° from c and 1.2 at 29° from a). The plasmon is given for light polarised in the direction in which the crystal conducts best. That polarisation's ε₁ first rises through zero at 2.80 eV, but with an ε₂ of 3.9 that is too damped to count as a plasmon. With such a loss a zero counts only if its width is under a fifth of its energy, and this one's width is 1.01 eV. The lowest zero that is sharp, or has little loss, is the plasmon at 21.65 eV.", "Up to 8 eV, the mean ε₂ of the transitions between bands has local peaks of 24 at 1.2 eV and 11 at 7.0 eV. For light polarised in the direction in which the crystal conducts best, the ε₂ of the transitions between bands is already over 1 at 0.3 eV, the lowest energy that is looked at, so no onset is given. A clear window, in which it stays under 1 just above the plasmon, is looked for only where the plasmon lies under 5 eV.", "At 633 nm, by axis, ε is −9.7 + 19i at 44° from c, −5.4 + 11i along b and 6.0 + 4.4i at 25° from a. Depending on the polarisation, the reflectance runs from 24 to 64%, a contrast of 41 points by the unrounded values.", "Between 0.5 and 5 eV, a small sphere of it in water absorbs with its most prominent peak at 2.64 eV, where its cross-section for each volume is 42 μm² per μm³ and ε is −2.5 + 3.6i for the polarisation that absorbs most. The sphere's plasmon needs ε₁ near −3.5 and a small ε₂.", "From 0.49 eV to 0.92 eV the crystal is hyperbolic: ε₁ is negative for one polarisation and positive for another, and in both larger in size than ε₂. The loss matters least at 0.68 eV, where ε is −42 + 12i along b and 6.5 + 1.7i at 12° from a. Its lower end is set by the positive ε₁, and just beyond it ε is 2.3 + 2.7i at 32° from a. Its upper end is set by the negative ε₁, and just beyond it ε is −7.9 + 8.4i along b.", "The remaining notes are on the crystal's structure and ground state.", "The crystal lies 20 meV per atom above another structure of this formula, a measured one (COD 9007815) in space group P6_3/mmc."]}, "run_times": {"this_property": ["r²SCAN+rVV10 single point with independent-particle optics (9 atoms, 392 k-points, 196-point k-mesh for the optics, 104 bands, k·p interpolation between the k-points): 17 s on 16 vCPUs (AMD EPYC)."]}}